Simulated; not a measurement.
{"step": "Mo(NH)Cl* → MoNCl* + H*", "face": "β-Mo₂N(001)", "about": "Part of a network of reactions for the thermal atomic layer deposition of Mo2N on itself. The slab was cut from the crystal at rev-vdW-DF2's lattice (a = 4.244, c = 7.987 Å), and is 10.3 Å thick, with its lowest 67% of atoms held and Mo and N outermost. In rev-vdW-DF2 it had the lowest surface energy of 12 endings with the film's own formula, of 8 low-index faces that aren't polar, each in its smallest cell. In rev-vdW-DF2's tests of this slab with Cl, CO and an adatom, a finer k-mesh than the energies' moved an energy of adsorption by up to 0.03 eV (1.3%), a wider cell (where the site was the same) by 0.01 eV (0.4%), and more held layers by 0.01 eV (0.6%), where the percentages are of those energies' mean size. In rev-vdW-DF2 3.5% of the bulk crystal's phonon modes are imaginary, down to 125i cm⁻¹, so it may distort, though this slab didn't. By that functional's static energies this ending would take up more N wherever the film is stable, so a lone fragment here binds to a face that would probably be partly covered. Vibrations are taken on a rigid slab, so by the reduced mass the stretch of a bond to one of its N, other than H's, can be a quarter or more too low. The film is taken to be this form of the crystal, though it may grow in another, or be amorphous.", "method": "Plane-wave PAW DFT in our DFT code. rev-vdW-DF2 made the structures and vibrations, from starts that learned potentials proposed, and r²SCAN+rVV10, optB88-vdW and RPBE are single points on those structures. optB88-vdW is close kin to rev-vdW-DF2, so their agreement shows little, and RPBE has no dispersion, so it binds large fragments too weakly. A star marks what is adsorbed. Each fragment is alone in its cell on a clean face, where a film that grows is crowded and rough. Energies are electronic, with no zero-point energy unless they say so. The slab is Mo72N36, with its lowest 72 atoms held, in a cell of 1.08 nm² by 27.5 Å, with a dipole correction. Its k-mesh is 2×2 shifted for structures and 3×3 shifted for energies, which are extrapolated from a Gaussian smearing of 0.2 eV. Each energy had a search for lower electronic states. rev-vdW-DF2's also tested for a magnet, and the other methods have spin only where it found one. Wavenumbers are with the slab held still, so by the reduced mass the stretch of a bond to one of its atoms is too low, by up to about half where that atom is much the lighter. Reactants and products are each at their lowest found, and apart, from runs that aren't among those timed here. Atoms count as bonded within 1.22 times the sum of their covalent radii plus 0.1 Å, and hollows of different stacking aren't told apart.", "search": "The learned potential PET-MAD began 18 scans and 40 guesses with the bonds half made, and refined the lowest, which it also tried at 24 other places. Another learned potential climbed from 32 copies of the lowest tops. DFT tried 2 of the lowest paths, and a lower one may exist. Moves between sites and conformers are taken to be faster than the step. One calculator jumped between all these structures, which is the likely cause of any warning on its trajectory's energy.", "known_errors": ["Against 15 barriers of small molecules on Ru, Rh, Ir and NiAl, derived from measurements (three are those of functionals that match molecular beams, one of them RPBE), the mean absolute error was 0.41 eV (46% of the mean size) in rev-vdW-DF2, 0.50 (55%) in r²SCAN+rVV10, 0.35 (39%) in optB88-vdW and 0.16 (18%) in RPBE. On average rev-vdW-DF2 put the 7 from the gas 0.56 eV (77%) too low, the 5 splittings on the surface 0.29 eV (31%) too low and the 3 recombinations 0.28 eV (22%) too high. In rev-vdW-DF2, 29 differences between them of over 0.2 eV (0.87 on average) were 58% off, and 86% had the right sign. So rev-vdW-DF2 missed our pass mark (0.2 eV and 25%, with differences under 50% off and 85% right in sign). RPBE met it. Trends between faces are barely tested. No measured case had a halogen, a precursor or a large ligand, or was on Mo or a silicide.", "In all 26 whole reactions that were checked against tabulated enthalpies (of metal halides, carbonyls and RuO₄), all four methods put the way from the gaseous precursor to the film too far uphill, by a mean 1.6 to 1.9 eV a molecule (47% to 57% of the mean size). Their spread doesn't show this error, and how it's shared among the steps is unknown.", "A random 162 steps were searched again on PET-MAD alone, about three times as hard and from another seed. In rev-vdW-DF2 its top was over 0.1 eV lower (about 14% of a typical barrier) in 24, and that much higher in 11. Only 10 of the lower ones were converged saddles that lead to the products, and those were at most 0.5 eV lower.", "As a test of the program alone, VASP made r²SCAN+rVV10 single points on the same structures for 1099 steps of smaller fragments without spin. Its barriers differed from our DFT code's by a mean 0.004 eV (0.6% of their mean size), and by at most 0.03."], "outcome": "The top is a saddle that was converged on DFT's forces, with a negative curvature along its mode. DFT relaxations from its two sides gave the structures before and after it. Those could stop at 0.05 eV/Å, so either may be a shelf and no true minimum.", "top_above_the_reactants_eV": {"rev-vdW-DF2": 1.08, "r²SCAN+rVV10": 1.11, "optB88-vdW": 1.12, "RPBE": 1.07, "range": "0.05 eV, 5% of their mean size (0.04 eV without RPBE)"}, "reaction_energy_eV": {"rev-vdW-DF2": 0.04, "r²SCAN+rVV10": 0.04, "optB88-vdW": 0.08, "RPBE": 0.03, "range": "0.05 eV, of values near zero (0.04 eV without RPBE)", "signs": "too near zero to tell"}, "rates": {"about": "By transition-state theory, at kT/h over the highest in free energy of the top and the two sides, with no tunnelling, diffusion or count of equivalent paths. Where two fragments meet, a constant is per site, and is to be multiplied by both coverages. The adsorbate's atoms vibrate harmonically on a rigid slab, with imaginary modes and those under 50 cm⁻¹ raised to that, which understates the entropy of what is loosely bound.", "°C": [200, 300, 400], "forward": {"rev-vdW-DF2_zero_point_change_to_the_top_eV": -0.15, "rev-vdW-DF2_prefactor_over_the_top_at_300_°C_per_s": "7.0e+12", "log10_rate_constant_per_s": {"rev-vdW-DF2": [2.9, 4.7, 5.9], "r²SCAN+rVV10": [2.5, 4.4, 5.7], "optB88-vdW": [2.5, 4.3, 5.6], "RPBE": [3.0, 4.8, 6.0], "range": [0.5, 0.5, 0.4], "range_without_RPBE": [0.4, 0.4, 0.3]}}, "backward": {"rev-vdW-DF2_zero_point_change_to_the_top_eV": 0.0, "rev-vdW-DF2_prefactor_over_the_top_at_300_°C_per_s": "8.9e+12", "log10_rate_constant_per_s": {"rev-vdW-DF2": [1.8, 3.8, 5.2], "r²SCAN+rVV10": [1.5, 3.5, 4.9], "optB88-vdW": [1.9, 3.8, 5.2], "RPBE": [1.9, 3.9, 5.2], "range": [0.4, 0.4, 0.3], "range_without_RPBE": [0.4, 0.3, 0.3]}}}, "in_rev-vdW-DF2": {"apart": {"Mo(NH)Cl*": "Mo to 4 Mo; Cl to 1 Mo; N to 1 Mo", "MoNCl*": "Mo to 4 Mo; Cl to 1 Mo; N to 1 Mo", "H*": "H to 4 Mo"}, "along_the_path": {"before": {"eV_against_the_top_on_the_structures_mesh": -1.08, "parting_N3–H4_Å": 1.02, "bonded": "Mo to 4 Mo; Cl to 1 Mo; N to 1 Mo"}, "top": {"eV_against_the_top_on_the_structures_mesh": 0.0, "parting_N3–H4_Å": 1.48, "bonded": "Mo to 4 Mo; Cl to 1 Mo; N to 1 Mo; H to 1 Mo"}, "after": {"eV_against_the_top_on_the_structures_mesh": -1.02, "parting_N3–H4_Å": 3.0, "bonded": "Mo to 4 Mo; Cl to 1 Mo; N to 1 Mo; H to 5 Mo"}}, "at_the_top": {"bonds_to_the_slab_Å": {"Mo1–Mo(s)": [2.65, 2.68, 2.72, 2.9], "Cl2–Mo(s)": [2.56], "N3–Mo(s)": [2.06], "H4–Mo(s)": [1.86]}, "own_bonds_Å": {"Mo1–Cl2": 2.42, "Mo1–N3": 1.79}, "bader_charge_e": -0.82, "bader_charges_e": {"Mo1": 0.79, "Cl2": -0.6, "N3": -0.99, "H4": -0.02}, "work_function_eV": {"clean": 4.15, "with_it": 4.45}, "d_band_centre_of_the_bonded_atoms_when_clean_eV": -0.3, "largest_move_of_a_slab_atom_Å": 0.18, "wavenumbers_cm-1": "1328i 98 113 117 164 183 265 308 428 582 767 1384", "structure_Å": "Mo1 0.00 0.00 1.55; Cl2 -1.65 -1.60 2.30; N3 1.29 1.22 1.80; H4 2.51 1.83 1.23; Mo(s) 1.44 1.45 -0.25; Mo(s) -1.63 -1.58 -0.26; Mo(s) 1.29 -1.49 -0.22; Mo(s) -1.49 1.36 -0.21"}}, "run_times": ["a search for a fragment's poses with the learned potential PET-MAD (112 atoms): 535 s on 16 vCPUs (Intel Xeon).", "a search for a step's saddles with the learned potential PET-MAD (112 atoms): 1,442 s on 16 vCPUs (Intel Xeon).", "rev-vdW-DF2 search for a saddle and its ends in our DFT code, with the learned potential PET-MAD choosing the steps (112 atoms): 1,120 s on 16 vCPUs (AMD EPYC).", "rev-vdW-DF2 relaxation of a slab in our DFT code (108 atoms): 56 s on 16 vCPUs (AMD EPYC).", "rev-vdW-DF2 single point on a slab in our DFT code, with a search for lower electronic states, 3 runs (108 to 112 atoms): 31 to 1,487 s each on 16 vCPUs (AMD EPYC, Intel Xeon).", "r²SCAN+rVV10 single point on a slab in our DFT code, with a search for lower electronic states, 2 runs (108 to 112 atoms): 227 to 242 s each on 16 vCPUs (AMD EPYC).", "optB88-vdW single point on a slab in our DFT code, with a search for lower electronic states, 2 runs (108 to 112 atoms): 95 to 106 s each on 16 vCPUs (Intel Xeon).", "RPBE single point on a slab in our DFT code, with a search for lower electronic states, 2 runs (108 to 112 atoms): 68 to 122 s each on 16 vCPUs (Intel Xeon).", "searches for saddles and their ends with a learned potential, and not DFT (112 atoms): 15 s on one shared H100.", "rev-vdW-DF2 force constants of an adsorbate by finite differences in our DFT code (112 atoms): 634 s on 16 vCPUs (AMD EPYC)."]}